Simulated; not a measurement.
{"formula": "BaO", "space_group": "Fm-3m", "property": "surface energy and band edges", "of": {"face": "(2 1 0)", "termination": "half a plane of BaO, with BaO at 1.24 Å beneath it as cut"}, "method": {"name": "r²SCAN on a slab, with HSE06 for the band edges that are marked so", "program": "dft", "known_error": "In our tests on ten faces, ionisation energies were on average 0.4 eV off in HSE06 and 0.8 in r²SCAN, and up to 1.1 and 1.7 too low (MgO), and seven faces' affinities 0.3 and 0.4 eV off on average, and up to 0.9 and 1.2; the surface energy is untested."}, "notes": ["The band edges are the crystal's own, and leave out the face's states in the gap.", "The cut leaves half of one plane on each side, and a face that ends in a whole plane can have very different values. The measurements needn't be of this ending.", "The cut breaks 17.5 Ba–O (2.77 Å) bonds per nm², for the two new faces together.", "The slab is bare and stoichiometric. A learned potential (PET-OMat) chose its cut and starting positions, from which r²SCAN relaxed it, with its middle held. A reconstruction may have been missed.", "The remaining notes are on the crystal's structure and ground state.", "The gap in r²SCAN is typically 20 to 30% too narrow, by our tests."], "structure": {"cell": {"a": 5.544}, "sites": [["Ba", "4a", 0, 0, 0], ["O", "4b", 0.5, 0.5, 0.5]], "relaxed_in": "r²SCAN", "starting_structure": "a measured one from the Crystallography Open Database", "slab": {"atoms": 72, "thickness_A": 22.3, "surface_cell": {"a": 5.54, "b": 12.4, "gamma": 90.0}}}, "values": {"surface_energy_J_per_m2": 0.64, "ionisation_energy_eV": 3.11, "electron_affinity_eV": 0.73, "ionisation_energy_hse06_eV": 3.69, "electron_affinity_hse06_eV": 0.37, "gap_at_face_eV": 2.18, "filled_surface_states_above_valence_top_eV": 0.2, "tensile_surface_stress_averaged_over_directions_N_per_m": 0.8, "outer_atoms_move_out_from_slab_middle_A": {"Ba": -0.03, "O": -0.26}}, "measured": ["The measured electron affinity is 0.57 eV (quoted on the web site homepages.ucl.ac.uk).", "A measured value depends on the face, and on how clean and flat the surface was.", "Measured on BaO (Fm-3m): electron affinity 0.57 eV.", "Measured on BaO (Fm-3m): electron affinity 0.6 eV (approximate, oxide cathode, photoemission and absorption thresholds).", "Measured on BaO (Fm-3m): electron affinity 1 eV.", "Measured on BaO (Fm-3m): ionisation energy 5 eV (photoemission threshold)."], "ground_state": {"method": "r²SCAN", "program": "dft", "energy_above_hull_meV_per_atom": 0, "magnetic_order": "none"}, "notes_on_the_results": {"notes": ["Another cut of this face gives 0.59 J/m²."]}, "run_times": {"this_property": ["The learned potential PET-OMat, first guess at the structure, which DFT may not use (2 atoms): 9 s on 4 vCPUs (AMD EPYC).", "The learned potential PET-OMat, screening and relaxations of candidate slabs, 3 runs (at most 128 atoms): from 21 s (1 face) to 44 s (7 faces) on 16 vCPUs (AMD EPYC), summing to 92 s.", "r²SCAN relaxation in a fixed cell, 3 runs (cell with vacuum): from 12 s (12 atoms, 25 k-points, 3 steps) to 25 s (16 atoms, 15 k-points, 4 steps) on 4 vCPUs (AMD EPYC), summing to 62 s.", "r²SCAN relaxation in a fixed cell, 7 runs (cell with vacuum): from 19 s (22 atoms, 15 k-points, 5 steps) to 3.3 min (72 atoms, 6 k-points, 7 steps) on 16 vCPUs, summing to 9.7 min.", "r²SCAN single point, 16 runs: from 1 s (2 atoms, 324 k-points) to 51 s (52 atoms, 3 k-points, cell with vacuum) on 4 vCPUs (AMD EPYC), summing to 4.0 min.", "r²SCAN single point, 4 runs (cell with vacuum): from 18 s (44 atoms, 12 k-points) to 63 s (72 atoms, 8 k-points) on 16 vCPUs, summing to 2.5 min.", "r²SCAN single point with band energies, 5 runs (cell with vacuum): from 12 s (16 atoms, 36 k-points, bands at 23 k-points) to 2.1 min (72 atoms, 8 k-points, bands at 18 k-points) on 16 vCPUs, summing to 4.8 min.", "r²SCAN single point with band energies (2 atoms, 6×6×6 k-mesh, bands at 1 k-point): 1 s on 4 vCPUs (AMD EPYC).", "HSE06 single point, 6 runs: from 5 s (2 atoms, 6×6×6 k-mesh) to 13 min (52 atoms, 3 k-points, cell with vacuum) on 16 vCPUs, summing to 26 min.", "Together these used 12 vCPU-hours.", "These runs were for 5 cuts of its faces together."]}}